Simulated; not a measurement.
{"formula": "NiAuSn", "space_group": "F-43m", "property": "Mössbauer parameters", "of": {"nucleus": "197Au"}, "method": {"name": "r²SCAN", "program": "dft", "known_error": "In our tests on ten salts, and no alloy, its splittings missed the measured ones by 0.4 mm/s on average, and by as much where they were small."}, "notes": ["The parameters are for atoms at rest. They are calculated with harder PAW data than usual. Velocities are for the γ ray of 77.3 keV.", "The line was fitted to shifts from −1.47 to +2.45 mm/s, so one outside that range may be further off.", "The values leave out spin–orbit coupling."], "values": {"sites": {"Au": {"isomer_shift_mm_per_s": null, "quadrupole_splitting_mm_per_s": 0}}}, "structure": {"cell": {"a": 6.007}, "sites": [["Ni", "4a", 0, 0, 0], ["Au", "4c", 0.25, 0.25, 0.25], ["Sn", "4d", 0.75, 0.75, 0.75]], "relaxed_in": "r²SCAN", "starting_structure": "a calculated one from the Open Quantum Materials Database"}, "ground_state": {"method": "r²SCAN", "program": "dft", "energy_above_hull_meV_per_atom": 66, "magnetic_order": "none"}, "notes_on_the_results": {"notes": ["At Au the isomer shift comes out as +2.69 mm/s.", "By Löwdin's projections, Au's d orbitals hold 9.65 electrons. These counts move charge from anions to cations, so they compare only between sites with like neighbours, and to about 0.03 electron.", "The isomer shift is against a source in Pt, from the density at the nucleus by a straight line that is fitted to the measured shifts of 12 sites. It misses those by nearly a fifth of their range, so the shift isn't given as a value.", "The remaining notes are on the crystal's structure and ground state.", "Another structure of this formula, one from Alexandria in space group Pnma, lies 59 meV per atom below the crystal."]}, "run_times": {"this_property": ["r²SCAN single point with electric field gradients, 2 runs (3 atoms, 800 eV cutoff): 91 s (19×19×19 k-mesh) and 93 s (26×26×26 k-mesh) on 4 vCPUs (Intel Xeon).", "r²SCAN single point (3 atoms, 16×16×16 k-mesh): 20 s on 4 vCPUs (Intel Xeon).", "Together these used 14 vCPU-minutes."]}}